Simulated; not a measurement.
{"formula": "Na4CuIn3O8", "space_group": "C2/m", "property": "Bader charges", "method": {"name": "r²SCAN, with Bader's analysis of the density", "program": "our DFT code", "known_error": "In our tests on over 100 crystals, our DFT code's and VASP's mean charges of an element differed by 0.01 e in the median, and by about 0.3 e at most, in perchlorates, where our DFT code's match a calculation with all the electrons."}, "notes": ["Sites are numbered by element in the order of the structure's list, and are given only where an element's atoms differ by 0.05 e or more.", "A Bader charge is not an oxidation state: in a salt it's usually smaller, and in an alloy it also counts how the atoms share the space.", "Our own script averages the atoms' charges, and gives any maximum of the density on a bond between two like atoms of a non-metal or metalloid to those atoms.", "The remaining notes are on the crystal's structure and ground state.", "The gap of an oxide of Zn, Cd, In or tetravalent Sn in r²SCAN is often half the real one."], "values": {"mean_charges_e": {"Na": 0.87, "Cu": 1.27, "In": 1.88, "O": -1.3}, "charges_of_unlike_sites_e": {"O1": -1.37, "O2": -1.37, "O3": -1.22}, "mean_basin_volumes_Å3": {"Na": 8.1, "Cu": 9.2, "In": 11.9, "O": 14.6}}, "structure": {"cell": {"a": 11.421, "b": 6.231, "c": 6.451, "beta": 122.49}, "sites": [["Na", "2a", 0, 0, 0], ["Na", "2b", 0, 0.5, 0], ["Na", "4e", 0.25, 0.25, 0], ["Cu", "2c", 0, 0, 0.5], ["In", "2d", 0, 0.5, 0.5], ["In", "4f", 0.25, 0.25, 0.5], ["O", "4i", 0.2706, 0, 0.2853], ["O", "4i", 0.2725, 0, 0.7433], ["O", "8j", 0.0143, 0.2185, 0.3093]], "relaxed_in": "r²SCAN", "starting_structure": "a calculated one from the Alexandria database"}, "ground_state": {"method": "r²SCAN", "program": "our DFT code", "energy_above_hull_meV_per_atom": 55, "magnetic_order": "none"}, "run_times": {"this_property": ["Our DFT code, r²SCAN single point with Bader charges (16 atoms, 200 k-points): 10 s on 16 vCPUs (Intel Xeon)."]}}